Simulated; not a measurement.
{"formula": "Sr3PdGa3Ge2", "space_group": "P-62m", "property": "Bader charges", "method": {"name": "r²SCAN, with Bader's analysis of the density", "program": "our DFT code", "known_error": "In our tests on over 100 crystals, our DFT code's and VASP's mean charges of an element differed by 0.01 e in the median, and by about 0.3 e at most, in perchlorates, where our DFT code's match a calculation with all the electrons."}, "notes": ["A Bader charge is not an oxidation state: in a salt it's usually smaller, and in an alloy it also counts how the atoms share the space.", "Our own script averages the atoms' charges, and gives any maximum of the density on a bond between two like atoms of a non-metal or metalloid to those atoms.", "Electrons between the atoms, as in an electride, count as an atom's unless the density has a maximum there."], "values": {"mean_charges_e": {"Sr": 1.32, "Pd": -0.98, "Ga": -0.15, "Ge": -1.26}, "mean_basin_volumes_Å3": {"Sr": 18.7, "Pd": 25.0, "Ga": 21.9, "Ge": 30.3}}, "structure": {"cell": {"a": 7.229, "c": 4.582}, "sites": [["Sr", "3f", 0.4194, 0, 0], ["Pd", "1a", 0, 0, 0], ["Ga", "3g", 0.7742, 0, 0.5], ["Ge", "2d", "1/3", "2/3", 0.5]], "relaxed_in": "r²SCAN", "starting_structure": "a calculated one from the Alexandria database"}, "ground_state": {"method": "r²SCAN", "program": "our DFT code", "energy_above_hull_meV_per_atom": 129, "magnetic_order": "none"}, "run_times": {"this_property": ["Our DFT code, r²SCAN single point with Bader charges (9 atoms, 539 k-points): 38 s on 4 vCPUs (Intel Xeon)."]}}